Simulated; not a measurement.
{"material": "amorphous Zr₀.₇Er₀.₃O₁.₈₅ on 4H-SiC", "family": "amorphous insulators on GaN and silicon carbide", "design": {"channel": "4H-SiC", "host": "Zr", "guest": "Er", "share": 0.3, "nitrogen": 0}, "what": "one cell of amorphous Zr₀.₇Er₀.₃O₁.₈₅", "formula": "Er10Zr24O63", "method": "Quenched from the melt with the learned potential PET-MAD, which also gave the vibrations, and relaxed with its cell in r²SCAN (our DFT code). The gap with vibrations is from one snapshot, so its difference from the gap at rest is noisy. A gap is at Γ. It passes over one filled level for every 20 anions, and up to as many empty ones that are spread over fewer than ten atoms. The optical permittivity is from r²SCAN in VASP.", "check_against_measurements": {"summary": "Barriers for holes were compared with 18 photoemission values from three groups, mostly of simple oxides on GaN. A change of insulator within one group's values was 0.63 eV off, against 1.03 eV for predicting no change, but among the metal oxides alone it was hardly better than predicting no change. Barriers for electrons failed the same check (1.6 eV off, no better than no change), and oxynitrides, the interface's own dipole and the other properties are unchecked.", "properties": {"barrier for holes": {"bar": "missed, with an error in a change of 0.63 eV, where 0.5 was allowed and predicting no change gives 1.03", "least_change_taken_as_resolved": "0.65 eV"}}, "failed": {"barrier for electrons": "an error in a change of 1.63 eV, against a bar of 0.50 and 1.60 for predicting no change"}}, "known_limit": "Against 12 measured cases on GaN and SiC, ten of this method's conduction edges were within about 0.8 eV, as often high as low. MgO's was about 3 eV too low, and that of an oxide of Al and Ti 1.5 eV too high. So a change in the barrier for electrons between insulators was no better than predicting none. Where our DFT code holds a lanthanide's 4f shell in the core, it uses pslibrary's PAW files with an added f projector. That projector was set by agreement with VASP, so a repeat in VASP isn't wholly independent.", "caveats": ["The learned potential treated Er as Y. DFT has Er with its 4f shell in the core, so the edges leave out any 4f levels.", "By our own rule, a cell is partly crystallised if its cations' strongest Bragg peak is over half a perfect crystal's. Glassy ones have 0.15 to 0.4 of it, and some lie between.", "The hybrid's gaps of these glasses can miss those of real films by about 2 eV either way. Silica's is 9.9 eV against a measured 8.9 (Afanas'ev and Stesmans, 2000), and MgO's barriers on GaN are 2.3 eV for holes and 0.1 for electrons, against a measured 1.2 and 2.8 (Supardan and colleagues, 2019)."], "quench_ps": 13.8, "partly_crystallised": false, "density_g_cm3": 6.029, "optical_permittivity_zz": 4.061, "gap_ev": {"r2scan": 4.503, "hse06": 5.583, "dielectric_dependent_pbe0": 6.31, "dielectric_dependent_pbe0_with_vibrations": 6.056}, "cations": {"Er": {"anions_around": 6.6, "median_bond_angstrom": 2.274}, "Zr": {"anions_around": 6.292, "median_bond_angstrom": 2.132}}, "largest_force_left_ev_angstrom": 0.036, "structure_from_learned_potential": {"lattice_angstrom": [[11.131, 0.0, 0.0], [0.0, 11.131, 0.0], [0.0, 0.0, 11.131]], "sites_fractional": [["Zr", 0.5002, 0.8296, 0.6369], ["O", 0.399, 0.6941, 0.0697], ["Zr", 0.6082, 0.1067, 0.5926], ["O", 0.8856, 0.1535, 0.1877], ["O", 0.5715, 0.5656, 0.3574], ["O", 0.6149, 0.9408, 0.9334], ["Er", 0.4628, 0.4032, 0.7454], ["Er", 0.0177, 0.019, 0.1382], ["Zr", 0.2391, 0.2504, 0.9502], ["Zr", 0.9507, 0.5536, 0.4906], ["Zr", 0.6916, 0.6935, 0.4268], ["Zr", 0.2176, 0.9606, 0.8832], ["Zr", 0.0422, 0.0798, 0.5802], ["O", 0.258, 0.2923, 0.7547], ["O", 0.9937, 0.2378, 0.6746], ["O", 0.5769, 0.8367, 0.4661], ["O", 0.7622, 0.5122, 0.515], ["O", 0.2023, 0.3991, 0.066], ["Er", 0.2418, 0.6781, 0.7349], ["O", 0.3544, 0.2118, 0.0933], ["O", 0.0798, 0.6652, 0.5889], ["O", 0.7922, 0.3279, 0.3257], ["O", 0.3835, 0.4992, 0.1727], ["O", 0.222, 0.145, 0.5144], ["Zr", 0.4155, 0.5667, 0.5081], ["O", 0.8489, 0.6409, 0.3358], ["Zr", 0.5207, 0.933, 0.3244], ["O", 0.614, 0.9905, 0.1711], ["O", 0.6173, 0.0707, 0.4079], ["Zr", 0.4893, 0.3451, 0.1222], ["O", 0.5727, 0.6519, 0.58], ["O", 0.9352, 0.4829, 0.6933], ["O", 0.8546, 0.9338, 0.969], ["O", 0.5896, 0.7505, 0.7795], ["O", 0.1155, 0.1459, 0.257], ["Zr", 0.2695, 0.1689, 0.3353], ["O", 0.5517, 0.3077, 0.2903], ["O", 0.8504, 0.7674, 0.7878], ["O", 0.0627, 0.3341, 0.885], ["O", 0.1247, 0.8708, 0.0248], ["Zr", 0.4829, 0.7794, 0.9196], ["O", 0.2791, 0.3424, 0.3357], ["O", 0.174, 0.0419, 0.725], ["O", 0.439, 0.0074, 0.5893], ["Er", 0.978, 0.7718, 0.9339], ["O", 0.3495, 0.1027, 0.8682], ["O", 0.6985, 0.2603, 0.5439], ["Er", 0.798, 0.32, 0.6957], ["O", 0.3939, 0.0549, 0.2812], ["O", 0.7298, 0.141, 0.7574], ["Zr", 0.2042, 0.4858, 0.2638], ["O", 0.0735, 0.904, 0.5222], ["O", 0.6077, 0.4855, 0.1029], ["O", 0.8325, 0.7268, 0.5549], ["O", 0.9521, 0.1408, 0.4454], ["O", 0.9162, 0.9842, 0.688], ["O", 0.1503, 0.5754, 0.8924], ["Zr", 0.9711, 0.8107, 0.6448], ["O", 0.6273, 0.7244, 0.0331], ["O", 0.931, 0.6348, 0.0642], ["O", 0.0753, 0.6181, 0.3572], ["O", 0.1771, 0.6347, 0.1343], ["Zr", 0.9766, 0.7052, 0.2261], ["O", 0.298, 0.5941, 0.3793], ["Zr", 0.5401, 0.6231, 0.1769], ["Zr", 0.0884, 0.3764, 0.7146], ["Zr", 0.7197, 0.8669, 0.0908], ["O", 0.3667, 0.8175, 0.2931], ["Er", 0.4818, 0.0718, 0.0231], ["Zr", 0.9626, 0.271, 0.3191], ["O", 0.1154, 0.8418, 0.259], ["Er", 0.1969, 0.7663, 0.4327], ["O", 0.6397, 0.7742, 0.2572], ["Er", 0.7265, 0.6195, 0.7098], ["O", 0.103, 0.8187, 0.7887], ["Er", 0.696, 0.1709, 0.2407], ["O", 0.6048, 0.2162, 0.0686], ["O", 0.0188, 0.3949, 0.4673], ["Zr", 0.3257, 0.1301, 0.6732], ["O", 0.3094, 0.5104, 0.6465], ["O", 0.5017, 0.4123, 0.5383], ["O", 0.3973, 0.6193, 0.8543], ["O", 0.3636, 0.851, 0.7884], ["O", 0.0307, 0.4166, 0.2177], ["O", 0.6544, 0.942, 0.6629], ["Zr", 0.3064, 0.5425, 0.9962], ["O", 0.3586, 0.9095, 0.02], ["O", 0.882, 0.8578, 0.1842], ["O", 0.6609, 0.4439, 0.7644], ["Zr", 0.646, 0.3927, 0.4256], ["Zr", 0.2616, 0.8047, 0.1466], ["Er", 0.026, 0.4652, 0.0248], ["O", 0.399, 0.3884, 0.9398], ["O", 0.3465, 0.7422, 0.5687], ["O", 0.4898, 0.2145, 0.6854], ["O", 0.1376, 0.1001, 0.9831], ["Zr", 0.7649, 0.9734, 0.8042]]}, "structure_after_r2scan": {"lattice_angstrom": [[10.658, -0.051, 0.129], [-0.051, 11.282, -0.087], [0.129, -0.087, 11.157]], "sites_fractional": [["Zr", 0.5037, 0.8296, 0.6402], ["O", 0.4, 0.693, 0.0688], ["Zr", 0.6167, 0.106, 0.5905], ["O", 0.8853, 0.1499, 0.188], ["O", 0.5646, 0.5616, 0.3594], ["O", 0.6118, 0.9416, 0.9397], ["Er", 0.4623, 0.3977, 0.7465], ["Er", 0.0171, 0.0148, 0.1397], ["Zr", 0.2344, 0.2509, 0.9507], ["Zr", 0.9529, 0.5547, 0.4908], ["Zr", 0.6886, 0.6903, 0.4277], ["Zr", 0.2174, 0.9628, 0.8837], ["Zr", 0.0446, 0.082, 0.5752], ["O", 0.2674, 0.2903, 0.7604], ["O", 0.0087, 0.2474, 0.6629], ["O", 0.5867, 0.841, 0.4702], ["O", 0.7587, 0.5108, 0.5148], ["O", 0.1939, 0.4054, 0.0623], ["Er", 0.237, 0.6805, 0.7372], ["O", 0.3453, 0.2189, 0.1024], ["O", 0.0825, 0.6725, 0.5872], ["O", 0.7874, 0.3221, 0.3244], ["O", 0.3828, 0.5, 0.1689], ["O", 0.2339, 0.1444, 0.507], ["Zr", 0.4051, 0.5635, 0.5137], ["O", 0.8436, 0.6365, 0.3325], ["Zr", 0.5255, 0.9261, 0.3244], ["O", 0.6239, 0.9882, 0.174], ["O", 0.6136, 0.072, 0.407], ["Zr", 0.494, 0.347, 0.1168], ["O", 0.5679, 0.6509, 0.5818], ["O", 0.9405, 0.4856, 0.6838], ["O", 0.8637, 0.9267, 0.9651], ["O", 0.5984, 0.7525, 0.7776], ["O", 0.1208, 0.1383, 0.2586], ["Zr", 0.284, 0.1727, 0.3216], ["O", 0.5372, 0.3028, 0.2912], ["O", 0.8614, 0.7456, 0.7872], ["O", 0.0612, 0.3427, 0.8817], ["O", 0.123, 0.8682, 0.0265], ["Zr", 0.4874, 0.7809, 0.9198], ["O", 0.2642, 0.3437, 0.3324], ["O", 0.172, 0.0462, 0.7279], ["O", 0.442, 0.0046, 0.5918], ["Er", 0.9868, 0.7566, 0.9304], ["O", 0.3535, 0.1031, 0.8775], ["O", 0.7006, 0.2634, 0.5426], ["Er", 0.8053, 0.3238, 0.6889], ["O", 0.4013, 0.0473, 0.2528], ["O", 0.7407, 0.1528, 0.7616], ["Zr", 0.1961, 0.4866, 0.2632], ["O", 0.0792, 0.907, 0.5209], ["O", 0.6231, 0.4827, 0.1093], ["O", 0.8301, 0.7262, 0.5542], ["O", 0.9446, 0.1425, 0.4474], ["O", 0.9172, 0.9855, 0.6898], ["O", 0.1364, 0.5885, 0.8974], ["Zr", 0.9699, 0.8138, 0.6458], ["O", 0.633, 0.7199, 0.0299], ["O", 0.9206, 0.6352, 0.0658], ["O", 0.0744, 0.6235, 0.3562], ["O", 0.1703, 0.6382, 0.1368], ["Zr", 0.9751, 0.7064, 0.2237], ["O", 0.2979, 0.5917, 0.3806], ["Zr", 0.5434, 0.6197, 0.176], ["Zr", 0.1039, 0.3878, 0.7118], ["Zr", 0.7255, 0.8639, 0.0872], ["O", 0.3655, 0.817, 0.3003], ["Er", 0.4714, 0.0683, 0.0463], ["Zr", 0.9664, 0.2676, 0.3183], ["O", 0.1144, 0.8431, 0.2631], ["Er", 0.1974, 0.7671, 0.4331], ["O", 0.6348, 0.7715, 0.257], ["Er", 0.7287, 0.6156, 0.7063], ["O", 0.1075, 0.8248, 0.7874], ["Er", 0.6911, 0.1683, 0.2422], ["O", 0.6065, 0.2115, 0.0711], ["O", 0.0221, 0.4, 0.4533], ["Zr", 0.3277, 0.1299, 0.6703], ["O", 0.2775, 0.5025, 0.6511], ["O", 0.491, 0.4111, 0.5443], ["O", 0.3948, 0.6172, 0.8494], ["O", 0.3658, 0.8499, 0.7895], ["O", 0.0183, 0.4164, 0.2121], ["O", 0.6584, 0.9495, 0.6729], ["Zr", 0.3021, 0.5449, 0.9945], ["O", 0.3598, 0.9058, 0.0203], ["O", 0.8826, 0.8603, 0.1884], ["O", 0.6624, 0.4429, 0.7621], ["Zr", 0.6404, 0.3904, 0.4249], ["Zr", 0.2611, 0.806, 0.1484], ["Er", 0.0096, 0.4644, 0.0255], ["O", 0.4037, 0.3897, 0.942], ["O", 0.343, 0.7379, 0.5731], ["O", 0.4967, 0.2148, 0.6837], ["O", 0.1299, 0.1007, 0.9862], ["Zr", 0.7658, 0.9902, 0.8131]]}, "run_times": ["r²SCAN and HSE06 on the channel's crystal in our DFT code (8 atoms): 8 s on 16 vCPUs (Intel Xeon).", "melt, quench and vibrations of the glass with PET-MAD, 6 runs (97 atoms): 1,962 to 2,021 s each on 4 vCPUs (AMD EPYC).", "r²SCAN relaxation of the glass in our DFT code, 6 runs (97 atoms): 93 to 653 s each on 16 vCPUs (AMD EPYC, Intel Xeon).", "levels of the glass in our DFT code, once with HSE06 and twice with dielectric-dependent PBE0, 6 runs (97 atoms): 244 to 417 s each on 16 vCPUs (AMD EPYC, Intel Xeon).", "melt and quench of the insulator on the channel with PET-MAD, 10 runs (274 atoms): 633 to 9,001 s each on 16 vCPUs (AMD EPYC, Intel Xeon).", "r²SCAN relaxation of the stack in our DFT code, 10 runs (370 atoms): 206 to 594 s each on 16 vCPUs (AMD EPYC, Intel Xeon)."]}